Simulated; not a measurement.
{"step": "CH2CHCH2* → CH2CHCH* + H*", "covered_by": "Si*, 16 in the cell, or 10.1 a nm²", "face": "MnP-type RhSi(011)", "about": "Part of a network of reactions for the thermal atomic layer deposition of RhSi on itself. The slab was cut from the crystal at rev-vdW-DF2's lattice (a = 5.570, b = 3.107, c = 6.393 Å), and is 7.0 Å thick, with its lowest 50% of atoms held and Si outermost. In rev-vdW-DF2 it had the lowest surface energy of 38 endings of 9 low-index faces that aren't polar, each in its smallest cell, at chemical potentials midway between those of the film's equilibria with its two neighbouring solids. In rev-vdW-DF2's tests of this slab with Cl, CO and an adatom, a finer k-mesh than the energies' moved an energy of adsorption by up to 0.02 eV (1.2%), and more held layers by 0.05 eV (3.8%), where the percentages are of those energies' mean size. The film is taken to be this form of the crystal, though it may grow in another, or be amorphous.", "method": "Plane-wave PAW DFT in our DFT code. rev-vdW-DF2 made the structures and vibrations, from starts that learned potentials proposed, and r²SCAN+rVV10, optB88-vdW and RPBE are single points on those structures. optB88-vdW is close kin to rev-vdW-DF2, so their agreement shows little. RPBE has no dispersion, so it binds large fragments too weakly, to the slab and to each other. A star marks what is adsorbed. Energies are electronic, with no zero-point energy unless they say so. PET-MAD ran with D3 dispersion. The slab is Rh48Si48, with its lowest 48 atoms held, in a cell of 1.58 nm² by 25 Å, with a dipole correction. Its k-mesh is 2×2 shifted for structures and 2×2 shifted for energies, which are extrapolated from a Gaussian smearing of 0.2 eV. Each energy had a search for lower electronic states. rev-vdW-DF2's also tested for a magnet, and the other methods have spin only where it found one. In a bond or a structure the slab's atoms are marked (s) and the layer's (l), and z is from the slab's highest atom under the layer alone. Atoms count as bonded within 1.22 times the sum of their covalent radii plus 0.1 Å, and hollows of different stacking aren't told apart. Wavenumbers are with the slab held still, so by the reduced mass the stretch of a bond to one of its atoms is too low, by up to about half where that atom is much the lighter. The layer is held still too, so the stretch of a heavy atom's bond to one of its light atoms can be several times too low. The layer serves as the surface. Its atoms stay near their places in the lowest arrangement found in which all touch the slab, and none of the slab's moves by over about 1.8 Å. Each energy is taken against that layer alone. Whatever the equation names is added to the whole layer. Whether such a layer would form, or last at a process's temperature, isn't tested here. Each reactant and product is at its lowest found, in a cell of its own with the whole layer.", "the_layer_alone_in_rev-vdW-DF2": {"copies_by_their_bonds": {"Si to 2 Rh and 1 Si": 8, "Si to 1 Rh and 1 Si": 3, "Si to 2 Rh": 2, "Si to 2 Rh and 2 Si": 2, "Si to 3 Rh and 2 Si": 1}, "contacts_of_bonding_length_between_copies": {"Si–Si": 16}}, "search": "The learned potential PET-MAD began 18 scans and 40 guesses with the bonds half made, and refined the lowest. DFT tried 1 of its lowest paths, and a lower one may exist. Moves between sites are taken to be faster than the step.", "known_errors": ["Against 15 barriers of small molecules on Ru, Rh, Ir and NiAl, derived from measurements (three are those of functionals that match molecular beams, one of them RPBE), the mean absolute error was 0.41 eV (46% of the mean size) in rev-vdW-DF2, 0.50 (55%) in r²SCAN+rVV10, 0.35 (39%) in optB88-vdW and 0.16 (18%) in RPBE. On average rev-vdW-DF2 put the 7 from the gas 0.56 eV (77%) too low, the 5 splittings on the surface 0.29 eV (31%) too low and the 3 recombinations 0.28 eV (22%) too high. In rev-vdW-DF2, 29 differences between them of over 0.2 eV (0.87 on average) were 58% off, and 86% had the right sign. So rev-vdW-DF2 missed our pass mark (0.2 eV and 25%, with differences under 50% off and 85% right in sign). RPBE met it. Trends between faces are barely tested. No measured case had a halogen, a precursor or a large ligand, or was on Mo or a silicide.", "That check is of clean faces. Among spectators only two values were checked, water's binding among O on Ru and CO's barrier to burning among O on Rh (with 0.44 of a layer, against the measured 0.5), and the mean absolute error was 0.18 eV (20% of the mean size) in rev-vdW-DF2, 0.33 (37%) in r²SCAN+rVV10, 0.18 (21%) in optB88-vdW and 0.27 (30%) in RPBE. These are too few for a pass.", "A lower arrangement may exist. A fragment that is no step's reactant has seldom had such a start.", "Of 161 random states and tops on covered faces, a search twice as long from another seed found one lower by over 0.1 eV for 29 (18%), by 1.12 eV at most, and only a higher one for 25. It found one for 1 of the 2 that had none.", "In 14 random cases with no spin in the narrower cells, VASP's r²SCAN+rVV10 gave the saddles' heights over their two ends within 0.008 eV of this program's on average (1.0% of their mean size), and 0.04 eV at worst."], "outcome": "The top is a saddle that was converged on DFT's forces, with a negative curvature along its mode. DFT relaxations from its two sides gave the structures before and after it. Those could stop at 0.05 eV/Å, so either may be a shelf and no true minimum.", "top_above_the_reactants_eV": {"covered": {"rev-vdW-DF2": 1.82, "r²SCAN+rVV10": 1.83, "optB88-vdW": 1.79, "RPBE": 1.82, "range": "0.04 eV, 2% of their mean size (0.04 eV without RPBE)"}, "clean": {"rev-vdW-DF2": 0.94, "r²SCAN+rVV10": 0.99, "optB88-vdW": 0.97, "RPBE": 0.99}}, "top_above_the_products_eV": {"covered": {"rev-vdW-DF2": 2.15, "r²SCAN+rVV10": 2.13, "optB88-vdW": 2.19, "RPBE": 1.96, "range": "0.23 eV, 11% of their mean size (0.06 eV without RPBE)"}, "clean": {"rev-vdW-DF2": 0.82, "r²SCAN+rVV10": 0.95, "optB88-vdW": 0.85, "RPBE": 0.75}}, "reaction_energy_eV": {"covered": {"rev-vdW-DF2": -0.33, "r²SCAN+rVV10": -0.31, "optB88-vdW": -0.4, "RPBE": -0.14, "range": "0.26 eV, 88% of their mean size (0.09 eV without RPBE)", "signs": "agree"}, "clean": {"rev-vdW-DF2": 0.12, "r²SCAN+rVV10": 0.05, "optB88-vdW": 0.11, "RPBE": 0.23}}, "rise_of_the_top_from_the_clean_face_eV": {"rev-vdW-DF2": 0.59, "r²SCAN+rVV10": 0.42, "optB88-vdW": 0.62, "RPBE": 0.85, "range": "0.43 eV, 69% of their mean size (0.20 eV without RPBE)", "signs": "agree"}, "rates": {"about": "By transition-state theory, at kT/h over the highest in free energy of the top and the two sides, with no tunnelling, diffusion or count of equivalent paths. Where two fragments meet, a constant is per site, and is to be multiplied by both coverages. The adsorbate's atoms vibrate harmonically on a rigid slab, with imaginary modes and those under 50 cm⁻¹ raised to that, which understates the entropy of what is loosely bound. They leave out the layer's own vibrations and the entropy of its arrangements.", "°C": [200, 300, 400], "forward": {"rev-vdW-DF2_zero_point_change_to_the_top_eV": -0.2, "rev-vdW-DF2_prefactor_over_the_top_at_300_°C_per_s": "1.3e+13", "log10_rate_constant_per_s": {"rev-vdW-DF2": [-4.2, -1.1, 1.1], "r²SCAN+rVV10": [-4.3, -1.2, 1.0], "optB88-vdW": [-3.9, -0.8, 1.3], "RPBE": [-4.2, -1.1, 1.1], "range": [0.4, 0.4, 0.3], "range_without_RPBE": [0.4, 0.4, 0.3]}}, "backward": {"rev-vdW-DF2_zero_point_change_to_the_top_eV": -0.09, "rev-vdW-DF2_prefactor_over_the_top_at_300_°C_per_s": "1.6e+13", "log10_rate_constant_per_s": {"rev-vdW-DF2": [-8.8, -4.9, -2.2], "r²SCAN+rVV10": [-8.7, -4.8, -2.1], "optB88-vdW": [-9.3, -5.3, -2.5], "RPBE": [-6.9, -3.3, -0.8], "range": [2.4, 2.0, 1.7], "range_without_RPBE": [0.6, 0.5, 0.4]}}}, "in_rev-vdW-DF2": {"apart": {"CH2CHCH2*": "C to 1 Si (×3)", "CH2CHCH*": "C to 2 Si; C to 1 Si (×2)", "H*": "H to 1 Si"}, "along_the_path": {"before": {"eV_against_the_top_on_the_structures_mesh": -1.82, "parting_C6–H8_Å": 1.1, "bonded": "C to 1 Si (×3)"}, "top": {"eV_against_the_top_on_the_structures_mesh": 0.0, "parting_C6–H8_Å": 2.01, "bonded": "C to 1 Si (×3); H to 1 Si"}, "after": {"eV_against_the_top_on_the_structures_mesh": -0.95, "parting_C6–H8_Å": 3.29, "bonded": "C to 1 Si (×2); C to 2 Si; H to 1 Si"}}, "at_the_top": {"bonds_to_the_slab_Å": {"C1–Si(l)": [1.91], "C4–Si(l)": [1.92], "C6–Si(s)": [1.86], "H8–Si(l)": [1.59]}, "own_bonds_Å": {"C1–H2": 1.11, "C1–H3": 1.11, "C1–C4": 1.54, "C4–H5": 1.11, "C4–C6": 1.5, "C6–H7": 1.1}, "bader_charge_e": -2.45, "bader_charges_e": {"C1": -0.66, "H2": 0.02, "H3": 0.01, "C4": -0.58, "H5": 0.02, "C6": -0.83, "H7": 0.02, "H8": -0.46}, "work_function_eV": {"the_layer_alone": 4.69, "with_it": 4.43}, "moment_of_the_cell_μB": 0.47, "wavenumbers_cm-1": "797i 175 273 298 421 481 533 585 610 705 768 919 975 1029 1061 1109 1188 1213 1375 1570 2879 2892 2935 2985", "structure_Å": "C1 0.00 0.00 2.88; H2 0.57 -0.28 3.78; H3 -0.47 0.98 3.08; C4 -1.01 -1.12 2.55; H5 -1.48 -1.49 3.48; C6 -0.30 -2.21 1.80; H7 0.50 -2.75 2.33; H8 -1.16 -3.95 2.31; Si(l) 1.34 0.23 1.54; Si(l) -2.38 -0.58 1.33; Si(s) -0.31 -1.98 -0.05; Si(l) -1.28 -5.24 1.40"}}, "doubts": ["Some of these results are doubtful; see the notes after them."], "notes_on_the_results": {"doubts": ["CH2CHCH2* moves distant atoms of the slab or the layer by up to 0.61 Å, so its energy may include a change of the face itself.", "In rev-vdW-DF2 1 of 6 starts of CH2CHCH2* didn't stay as they were. The lowest of those moved an atom of the surface by 1.7 Å, 0.03 eV below the given state, which may be short-lived.", "H* moves distant atoms of the slab or the layer by up to 0.41 Å, so its energy may include a change of the face itself.", "The top moves an atom of the slab or the layer by 1.31 Å, so it doesn't simply lie on the face as that was cut."]}, "run_times": ["a search for a fragment's layers with the learned potential PET-MAD (132 atoms): 6,828 s on 16 vCPUs (AMD EPYC).", "anneals by molecular dynamics, and relaxations with a learned potential, and not DFT (112 atoms): 118 s on one shared H100.", "relaxations with a learned potential, and not DFT (112 atoms): 1 s on one shared H100.", "rev-vdW-DF2 relaxation of a slab in our DFT code, 5 runs (112 atoms): 107 to 209 s each on 16 vCPUs (AMD EPYC).", "rev-vdW-DF2 single point on a slab in our DFT code, with a search for lower electronic states, 4 runs (112 to 120 atoms): 72 to 815 s each on 16 vCPUs (AMD EPYC, Intel Xeon).", "a search for a fragment's poses with the learned potential PET-MAD (120 atoms): 820 s on 16 vCPUs (AMD EPYC).", "a search for a step's saddles with the learned potential PET-MAD (120 atoms): 1,093 s on 16 vCPUs (Intel Xeon).", "rev-vdW-DF2 search for a saddle and its ends in our DFT code, with the learned potential PET-MAD choosing the steps (120 atoms): 762 s on 16 vCPUs (AMD EPYC).", "r²SCAN+rVV10 single point on a slab in our DFT code, with a search for lower electronic states, 2 runs (112 to 120 atoms): 310 to 573 s each on 16 vCPUs (Intel Xeon).", "optB88-vdW single point on a slab in our DFT code, with a search for lower electronic states, 2 runs (112 to 120 atoms): 51 to 483 s each on 16 vCPUs (AMD EPYC, Intel Xeon).", "RPBE single point on a slab in our DFT code, with a search for lower electronic states, 2 runs (112 to 120 atoms): 21 to 263 s each on 16 vCPUs (AMD EPYC, Intel Xeon).", "rev-vdW-DF2 force constants of an adsorbate by finite differences in our DFT code, 2 runs (120 atoms): 522 to 1,423 s each on 16 vCPUs (AMD EPYC, Intel Xeon)."]}